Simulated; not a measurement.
{"formula": "ScZr2Ag6", "space_group": "R-3m", "property": "orbital make-up of the electronic states", "method": {"name": "r²SCAN, with Löwdin's projections of the states", "program": "our DFT code", "known_error": "In our tests on 61 crystals, our DFT code and VASP agreed within 0.05 eV on a centre and 1 point on a share nine times in ten, but another choice of orbitals often changes a share by 10 to 60% of itself, and typically moves a centre by 0.1 eV, or by 0.3 for an early metal's d and 0.7 for a metal's p."}, "notes": ["Our DFT code projects the states on free atoms' orbitals, made orthogonal by Löwdin's method, and our own script averages over energy, so counts and shares are approximate.", "A shell's centre is the mean energy of the middle 80% of its filled states, over all its element's atoms, and its marks are the means around their 10% and 90% points. Its count includes its share of the bonds, so a formally empty shell has one too.", "Energies are from the Fermi level, and states are counted down to −12 eV, or −17 for Sc 3d and Zr 4d. A shell may have gaps between its marks, so its centre is a mean and needn't be a level. Weight in a distant band can pull a mark far out, and the centre too.", "Densities of states are of both spins, and are converged to about 5%, except beside narrow peaks and in dips. Those at the Fermi level are averaged over about 0.1 eV, so beside a steep edge they take in its tail.", "The rest of the states lies in shells that aren't named, such as most elements' outer s, or in no orbital, as between the atoms. Most metals' empty p shells aren't projected on, so their neighbours' counts and shares take in part of that weight.", "The d shell of Sc is wide enough to take in part of the neighbours' states, so its weight in the filled states and at the Fermi level can be too high."], "caution": "The crystal's structure or ground state is in some doubt; see the notes after the results.", "values": {"filled_shells": {"Sc 3d": {"electrons_per_atom": 1.9, "centre_eV": -1.58, "lower_mark_eV": -5.4, "upper_mark_eV": -0.1}, "Zr 4d": {"electrons_per_atom": 3.2, "centre_eV": -1.65, "lower_mark_eV": -5.4, "upper_mark_eV": -0.2}, "Ag 4d": {"electrons_per_atom": 9.8, "centre_eV": -5.04, "lower_mark_eV": -6.1, "upper_mark_eV": -3.8}}, "states_at_the_fermi_level_per_eV_per_atom": 0.79, "mean_states_per_eV_per_atom_in_ranges_from_the_fermi_level": {"−1.5 to 0 eV": 0.6, "−0.3 to 0 eV": 0.7, "0 to 0.3 eV": 0.72, "0 to 1.5 eV": 0.57}, "shares_at_the_fermi_level_percent": {"Zr 4d": 41, "Sc 3d": 24, "Ag 4d": 5, "the rest": 29}, "states_at_the_fermi_level_per_eV_per_atom_of_its_element": {"Sc 3d": 1.73, "Zr 4d": 1.48, "Ag 4d": 0.061}}, "structure": {"cell": {"a": 8.199, "c": 8.715}, "sites": [["Sc", "3a", 0, 0, 0], ["Zr", "6c", 0, 0, 0.3392], ["Ag", "18g", 0.3343, 0, 0.5]], "relaxed_in": "r²SCAN", "starting_structure": "a calculated one from the Alexandria database"}, "ground_state": {"method": "r²SCAN", "program": "our DFT code", "energy_above_hull_meV_per_atom": 84, "magnetic_order": "antiferromagnetic", "kind_of_order_is_decided_in_this_method": false}, "notes_on_the_results": {"notes": ["Within 1.5 eV of the Fermi level the density of states, per eV and atom and averaged over about 0.1 eV, is highest (0.82) at −0.40 eV. It stays above half of that from −0.78 to +0.38 eV. Within 1.5 eV of the Fermi level it is lowest (0.26) at +0.55 eV.", "The remaining notes are on the crystal's structure and ground state.", "The magnetic order is undecided, since the lowest states are too close to rank with confidence. DFT often gives a metal weak moments that the real one lacks, so this one's may not be real."]}, "run_times": {"this_property": ["Our DFT code, r²SCAN single point with density of states (18 atoms, 6×6×6 k-mesh, 10×10×10 k-mesh for the density of states, spin-polarised): 2.7 min on 16 vCPUs (Intel Xeon)."]}}